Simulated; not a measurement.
{"formula": "ZnF2", "space_group": "Pa-3", "property": "electric field gradients and quadrupole couplings", "method": {"name": "r²SCAN", "program": "dft", "known_error": "In our tests on 74 crystals, 83 quadrupole couplings of various elements lay typically 10% from the measured ones, and within 25% four times in five, though small ones can be far off."}, "notes": ["The gradients are for atoms at rest. Vzz is the tensor's principal value of largest size. A coupling is the size of eQVzz/h, for the isotope's tabulated quadrupole moment Q (Stone, IAEA, INDC(NDS)-0833, 2021).", "The remaining notes are on the crystal's structure and ground state.", "The gap of a halide in r²SCAN is typically 25 to 35% too narrow, by our tests."], "caution": "The crystal's structure or ground state is in some doubt; see the notes after the results.", "values": {"sites": {"Zn": {"Vzz_1e21_V_per_m2": 3.75, "asymmetry": 0.0, "Vzz_axis": "along ⟨111⟩", "isotope": "67Zn", "quadrupole_coupling_size_MHz": 11.1, "highest_NQR_line_MHz": 3.32}, "F": {"Vzz_1e21_V_per_m2": -8.38, "asymmetry": 0.0}}}, "structure": {"cell": {"a": 5.016}, "sites": [["Zn", "4a", 0, 0, 0], ["F", "8c", 0.3419, 0.3419, 0.3419]], "relaxed_in": "r²SCAN", "starting_structure": "a calculated one from the Alexandria database"}, "ground_state": {"method": "r²SCAN", "program": "dft", "energy_above_hull_meV_per_atom": 33, "magnetic_order": "none"}, "notes_on_the_results": {"notes": ["Among the atoms of Zn, Vzz lies along 4 different directions.", "The remaining notes are on the crystal's structure and ground state.", "The crystal lies 33 meV per atom above another structure of this formula, a measured one (COD 2103615) in space group P4_2/mnm."]}, "run_times": {"this_property": ["r²SCAN single point with electric field gradients (12 atoms, 432 k-points): 6 s on 4 vCPUs (AMD EPYC)."]}}